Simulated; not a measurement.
{"formula": "Sb2S3", "space_group": "Pnma", "property": "doping limits", "method": {"name": "r²SCAN+rVV10 supercells of the charged native defects, at one k-point, corrected for their size, and set against HSE06's band edges, with the energies of some that come near setting a limit from a larger supercell of 120 atoms", "program": "VASP 6.6.1, with our DFT code for the band edges and the permittivity, and pydefect 0.10.1 for the correction", "known_error": "Where two crystals' limits differed by 0.75 eV or more, the one with the lower value had reached the higher measured carrier density in 26 of 26 p-type pairs, mostly against three oxides, and 36 of 47 n-type ones, and in wide gaps the limits can be too hopeful by 0.7 eV or more."}, "notes": ["The limits are from vacancies of Sb and S; interstitial Sb and S; the antisites S on Sb and Sb on S. Net charges are in brackets, with any spin. With its electrons paired, each is taken at its usual charges. Unpaired electrons are tried where one of those states has a level for them. A listed state needn't be the defect's stable one anywhere in the gap, and at a high charge may include carriers that the host traps beside it. The supercell has 60 atoms, and its images lie 11.2 Å apart. There, at one mean-value k-point, away from Γ, VASP relaxed 47 defect structures with PBEsol, and then, with r²SCAN+rVV10, each defect's best at each charge that it held. A relaxation stops, often at its first step in the second functional, once it is predicted to gain under 4 meV more in the first or 8 meV in the second, and that gain is counted. One that runs out of steps may have up to 50 meV left. The size correction (after Kumagai and Oba) uses a static permittivity of 11 to 123 by axis.", "A limit is the Fermi level at which the first of these native defects costs nothing, and says nothing of whether a dopant dissolves or is shallow.", "The remaining notes are on the crystal's structure and ground state.", "The gap in r²SCAN+rVV10 is typically 20 to 30% too narrow, by our tests."], "caution": "The crystal's structure or ground state is in some doubt; see the notes after the results.", "values": {"host_band_gap_eV": 1.82, "p_type_limit_above_valence_band_eV": 0.29, "n_type_limit_below_conduction_band_eV": 0.51, "growth_for_these_limits": "the best for each doping"}, "structure": {"cell": {"a": 11.479, "b": 3.842, "c": 11.215}, "sites": [["Sb", "4c", 0.0289, 0.25, 0.1732], ["Sb", "4c", 0.3526, 0.25, 0.965], ["S", "4c", 0.0496, 0.25, 0.6223], ["S", "4c", 0.2045, 0.25, 0.3091], ["S", "4c", 0.376, 0.25, 0.5608]], "relaxed_in": "r²SCAN+rVV10", "starting_structure": "a calculated one from the Materials Project"}, "ground_state": {"method": "r²SCAN+rVV10", "program": "our DFT code", "energy_above_hull_meV_per_atom": 0, "magnetic_order": "none"}, "notes_on_the_results": {"notes": ["Aligned by the mean electrostatic potential, HSE06's valence-band top lies 0.21 eV below r²SCAN+rVV10's, and its conduction-band bottom 0.17 eV above r²SCAN+rVV10's, whose gap is 1.45 eV with the supercell's settings. These values leave out spin–orbit coupling, which narrows the ground state's gap by 0.05 eV. The chemical potentials are bounded by the crystal's competing phases, calculated in our DFT code with r²SCAN+rVV10 at 0 K. Any lower form of its own formula is ignored.", "With r²SCAN+rVV10, VASP also relaxed the defects that come within 0.2 eV of setting a limit in a larger supercell, of 120 atoms whose images lie 16.0 Å apart, and corrected them likewise. That changed their energies by +0.84 eV for interstitial Sb (5+), −0.05 eV for the S vacancy (2+), +0.43 eV for interstitial Sb (4+, spin 1/2), +0.12 eV for interstitial Sb (3+) and −0.03 eV for the Sb vacancy (3−). The results include those changes, while the structures and the other defects' energies are the first cell's. The first cell alone gave a p-type limit of 0.29 eV and an n-type limit of 0.50 eV. In our tests, doubling the cell once more moved such defects' pinning levels by 0.03 eV on average, either way, and by 0.16 at most.", "p-type limit: 0.29 eV, counted from the valence-band top into the gap. With the Fermi level there, the S vacancy (2+) costs nothing. By HSE06's edges that is too near the edge to tell whether p-type doping is hindered. This is in the growth that favours p-type doping most, with chemical potentials, counted from the elements at 0 K, of −0.80 eV for Sb and 0.00 eV for S, in equilibrium with elemental S.", "In that growth, with the Fermi level at the valence-band top, the formation energies, in the order in which the donors would pin it, are −0.59 eV for the S vacancy (2+), −0.62 eV for interstitial Sb (5+), −0.35 eV for interstitial Sb (3+), −0.31 eV for interstitial Sb (4+, spin 1/2), 0.33 eV for S on Sb (+) and 0.70 eV for interstitial Sb (2+, spin 1/2). Where a defect costs more at a greater charge, by these energies it never takes that charge with the Fermi level in the gap. Around the S vacancy (2+), its 3 nearest Sb (at first 2.53 to 2.68 Å away) move by 0.2 to 0.6 Å outwards.", "n-type limit: 0.51 eV, counted from the conduction-band bottom into the gap. With the Fermi level there, the Sb vacancy (3−) costs nothing. This is in the growth that favours n-type doping most, with chemical potentials, counted from the elements at 0 K, of 0.00 eV for Sb and −0.53 eV for S, in equilibrium with elemental Sb.", "In that growth, with the Fermi level at the conduction-band bottom, the formation energies, in the order in which the acceptors would pin it, are −1.53 eV for the Sb vacancy (3−), 0.03 eV for the S vacancy (2−), 0.05 eV for Sb on S (−), 0.31 eV for the Sb vacancy (2−, spin 1/2), 0.39 eV for interstitial S (2−), 0.81 eV for the S vacancy (−, spin 1/2) and 1.68 eV for interstitial S (−, spin 1/2). Around the Sb vacancy (3−), its 3 nearest S (at first 2.54 Å away) move by up to 0.4 Å outwards and 0.1 Å inwards.", "A hole or an electron in a wide orbital that is made of a band's own states is taken to move with that band's edge from r²SCAN to HSE06. The formation energies above include that change, which is 0.21 eV for the Sb vacancy (2−, spin 1/2).", "The remaining notes are on the crystal's structure and ground state.", "The crystal's relaxation began in space group Pmn2_1 with 20 atoms in the primitive cell, and ended within 0.03 Å of the higher symmetry of space group Pnma.", "Only estimates put some other structures of this formula higher, so one may still be lower. They rest partly on a stored DFT result in ABINIT's r²SCAN, shifted by a fit to the scale of our DFT code's r²SCAN+rVV10, and partly on a structure that a learned potential relaxed, and DFT didn't."]}, "run_times": {"this_property": ["Our DFT code, r²SCAN single point, 2 runs (20 atoms): 13 s (20 k-points) and 20 s (90 k-points) on 4 vCPUs (AMD EPYC).", "Our DFT code, r²SCAN single point with band energies (20 atoms, 20 k-points, bands at 59 k-points): 11 s on 16 vCPUs (AMD EPYC).", "Our DFT code, r²SCAN single point with band energies, 5 runs (20 atoms): from 13 s (20 k-points, bands at 4 k-points) to 18 s (48 k-points, bands at 4 k-points) on 4 vCPUs (AMD EPYC), summing to 80 s.", "Our DFT code, HSE06 single point with band energies (20 atoms, 32 k-points, bands at 2 k-points): 1.9 min on 32 vCPUs (AMD EPYC).", "Our DFT code, r²SCAN DFPT Γ-point phonons, permittivity and Born charges with their ground state (20 atoms, 32 k-points, 32-point k-mesh for the density and further k-points of its own for the field's response): 2.4 min on 16 vCPUs (AMD EPYC).", "Our DFT code, r²SCAN DFPT Γ-point phonons with their ground state (20 atoms, 126 k-points): 2.1 min on 16 vCPUs (AMD EPYC).", "pydefect, finite-size charge corrections, 65 runs: 2 to 4 s each on 4 vCPUs, summing to 2.7 min.", "Its runs, timed or not, include those on the perfect crystal, and any on an element, but not those behind its hull of competing phases."]}}